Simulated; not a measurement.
{"formula": "ThNI", "space_group": "P4/nmm", "property": "point defect", "of": {"defect": "interstitial I"}, "method": {"name": "HSE06 supercell at one k-point, with the atoms held where r²SCAN+rVV10 left them after a search in PBEsol, and corrected for its size", "program": "VASP 6.6.1, with our DFT code for the band gap and the permittivities, and pydefect 0.10.1 for the correction", "known_error": "This sort of defect wasn't checked systematically, but donors' levels deeper than 0.1 eV were 0.3 eV from measured ones on average, and anion vacancies' 0.5 eV."}, "notes": ["Each charge's spin was chosen in PBEsol, at a k-point that splits degenerate levels, so a higher one may be the true one. Only a few of its possible places were calculated, so a lower one may have been missed. Only the nearest neighbours are listed, so longer bonds may be left out.", "The remaining notes are on the crystal's structure and ground state.", "The gap in r²SCAN+rVV10 is typically 20 to 30% too narrow, by our tests.", "With spin–orbit coupling a gap in r²SCAN+rVV10 is usually too narrow, so it needn't be nearer the real one than the gap without."], "caution": "Some of these results are doubtful; see the notes after them.", "structure": {"origin_choice": 2, "cell": {"a": 4.108, "c": 9.267}, "sites": [["Th", "2c", 0.25, 0.25, 0.1227], ["N", "2a", 0.75, 0.25, 0], ["I", "2c", 0.25, 0.25, 0.6643]], "relaxed_in": "r²SCAN+rVV10", "starting_structure": "a calculated one from the Materials Project"}, "values": {"host_band_gap_eV": 3.71, "stable_charges": [1, 0, -1], "transition_levels": [{"charges": "+1/0", "above_valence_band_eV": 1.73, "below_conduction_band_eV": 1.99}, {"charges": "0/-1", "above_valence_band_eV": 2.1, "below_conduction_band_eV": 1.62}]}, "ground_state": {"method": "r²SCAN+rVV10", "program": "our DFT code", "energy_above_hull_meV_per_atom": 0, "magnetic_order": "none"}, "notes_on_the_results": {"notes": ["Charges from +1 to −1 were calculated, in a supercell of 48 atoms whose images lie 11.6 Å apart. There, at one k-point, VASP relaxed twelve defect structures with PBEsol, and then, with r²SCAN+rVV10, the best at each charge that the defect held. A relaxation stops, often at its first step in the second functional, once it is predicted to gain under 4 meV more in the first or 8 meV in the second, and that gain is counted. One that runs out of steps may have up to 50 meV left. The size correction (after Kumagai and Oba) uses a static permittivity of 7 to 22 by axis.", "VASP then ran HSE06 on four of the defect's structures and on the perfect cell, with the atoms held. Those are the states that were stable in r²SCAN or might become so, and the hybrid hasn't tested any other charge. The valence-band top is the perfect cell's highest level, moved by r²SCAN's step from its k-point to the true top, and the gap of 3.7 eV is HSE06's by our DFT code. These values leave out spin–orbit coupling, which narrows the ground state's gap by 0.24 eV.", "As the Fermi level rises through the gap, the defect's charge goes from +1 to 0, then −1. (+1/0) lies 1.73 eV above the valence-band top and 1.99 eV below the conduction-band bottom. (0/−1) lies 2.10 eV above the valence-band top and 1.62 eV below the conduction-band bottom.", "Counting from the valence-band top, the study from r²SCAN+rVV10's energies, in the same gap, has (+1/0) at 1.77 eV; (0/−1) at 2.12 eV.", "At a charge of −1, it has 2 Th at 2.99 to 3.51 Å, 3 I at 3.16 to 3.28 Å and 1 N at 3.64 Å, and one I atom has moved 1.3 Å away from it. At a charge of 0, with one unpaired electron and 90% of the atoms' spin on four I, it has 4 I at 3.01 to 3.52 Å, 2 Th at 3.23 Å and 1 N at 3.56 Å, and one I atom has moved 1.5 Å away from it. At a charge of +1, it has 2 I at 2.81 to 3.10 Å and 2 Th at 3.28 Å, and one I atom has moved 1.4 Å away from it.", "Much of the conduction-band bottom lies on Th, whose 5f levels r²SCAN+rVV10 misplaces, so the defect's levels are less sure than usual.", "HSE06 often makes so wide a gap too narrow, by a few tenths of an eV or, in the widest, by over 2 eV, so levels may lie further from one edge or both than is given, and one just inside the true gap may be missed."]}, "run_times": {"this_property": ["Our DFT code, r²SCAN single point, 2 runs (6 atoms): 3 s (64 k-points) and 8 s (256 k-points) on 4 vCPUs (Intel Xeon).", "Our DFT code, r²SCAN single point with band energies, 3 runs (6 atoms): from 4 s (64 k-points, bands at 10 k-points) to 9 s (64 k-points, bands at 55 k-points) on 4 vCPUs (Intel Xeon), summing to 18 s.", "Our DFT code, HSE06 single point with band energies (6 atoms, 36 k-points, bands at 2 k-points): 18 s on 16 vCPUs (Intel Xeon).", "Our DFT code, r²SCAN DFPT Γ-point phonons, permittivity and Born charges with their ground state (6 atoms, 64 k-points, 64-point k-mesh for the field's response in a reduced basis): 2.0 min on 4 vCPUs (Intel Xeon).", "pydefect, finite-size charge corrections, 22 runs: 2 to 4 s each on 4 vCPUs (AMD EPYC), summing to 58 s.", "Its runs, timed or not, include those on the perfect crystal, and the semilocal search for the defect's structures."]}}